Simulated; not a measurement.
{"material": "amorphous SiO₂/largely crystalline HfO₂ with an oxide layer of 50% Ca and 50% Sn", "family": "dipole layers between amorphous silica and largely crystalline hafnia", "design": {"dopant": "Sn", "codopant": "Ca", "share": 50}, "added_cations_1e14_per_cm2": {"Ca": 3.63, "Sn": 3.63}, "method": "Learned potentials made this structure. NEP89 quenched the two films, and PET-MAD relaxed them, and then, with every mass set to 25 u, melted the middle of the stack at 5000 K, held it at 3200 K for 4.5 ps, cooled it to 1400 K in 9 ps and then to 100 K, and relaxed it. r²SCAN at 500 eV (PAW, Γ point, dipole correction) then relaxed it for up to 12 steps, towards 0.12 eV/Å. Atoms tagged 0 stayed where the potentials put them, and those tagged 2 moved as one body. The undoped stacks' and crystalline oxides' values were calculated beforehand in the DFT code, with the same PAW files. A threshold shift is the vacuum step of a blank, which is the same stack with a layer of HfO₂, less this stack's.", "check_against_measurements": "This method missed its check: for six elements, differences between mean shifts were 0.32 V off, where 0.25 was allowed and predicting no change gives 0.44. That supports a large change's direction, and not its size. The other quantities are unchecked. No measured shift was compared for Ca. No measured shift was compared for Sn.", "limits": "There is no silicon channel, gate metal or fixed charge, and the layer was put at the interface by hand. The potentials have no explicit long-range electrostatics. PET-MAD's energies favour large dipoles more than r²SCAN's do, so it probably exaggerates differences between layers. The slab's free faces can set its gap. The melt's height is fixed by an assumed volume for each oxide, which the added thickness mostly repeats.", "note": "This is one small glass. Its step scatters from glass to glass by 0.6 to 1.2 V, depending on the layer, so only the mean of many is a prediction. A state's shares are as the DFT code divides it among the atoms, and another division would give other shares.", "zero_of_the_shifts": "The blank only adds HfO₂ to HfO₂, which should shift nothing, yet its vacuum step lies 0.26 ± 0.05 V from that of the stack with no layer, for an unknown cause. So the zero of these shifts is unsure by about that much, and those from the blank were mostly more negative than the measured ones.", "threshold_shift_of_all_cells_V": {"mean": -0.522, "standard_error": 0.074, "cells": 123, "mean_from_the_stack_with_no_layer": -0.273}, "r2SCAN": {"vacuum_step_hafnia_less_silica_eV": -0.764, "slab_gap_eV": 3.201, "highest_filled_state_shares": {"O": 0.95, "Si": 0.04, "Hf": 0.0, "Sn": 0.0, "Ca": 0.01}, "lowest_empty_state_shares": {"O": 0.55, "Si": 0.07, "Hf": 0.03, "Sn": 0.33, "Ca": 0.02}, "threshold_shift_V": -0.926, "largest_force_left_eV_per_angstrom": 0.059, "dopants": {"Ca": {"effective_coordination_number": 4.78, "oxygen_bond_angstrom": 2.343, "share_of_its_oxygens_on_Si": 0.68, "share_of_its_oxygens_on_Hf": 0.53}, "Sn": {"effective_coordination_number": 4.5, "oxygen_bond_angstrom": 1.995, "share_of_its_oxygens_on_Si": 0.33, "share_of_its_oxygens_on_Hf": 0.67}}, "Si_O_Si_bridges": 40, "oxygens_on_one_Si": 16, "O_O_bonds": 0}, "structure_from_the_learned_potentials": {"cell_angstrom": [10.5, 10.5, 29.0], "elements": "O O O O O O O O O Si O O Si Si O Si Si Si O O O O O O O Si O O O O O Si O O O O O O O O O O Si Si Si O Si O O O Si O O O Si Si O O Si Si Si O Si O Si Si O O Si O Si Si O Hf O O O O O O O Hf Hf O O O Hf Hf O Hf O O O Hf Hf O Hf O O O Hf O O O O O O Hf O O O O Hf O O Hf O Hf Hf O O O O Hf O Hf O O O O O Hf O Hf Hf O Hf Hf O Hf O Hf O O Sn O O Sn O O Sn O O Ca Ca Ca O Ca Sn O O O O O", "tags": "10010001001010111010110111011000110111100011001000000010111011111011000022212112122111212112221111111212121121222111112212211211122222122122212211111111111111111111", "positions_angstrom": [[1.146, 2.633, 9.81], [7.977, 2.748, 6.954], [0.426, 9.484, 7.536], [3.42, 10.121, 12.951], [2.584, 2.646, 5.826], [4.185, 0.449, 6.287], [9.515, 9.741, 5.349], [1.627, 5.675, 9.931], [2.039, 4.202, 7.852], [7.746, 1.691, 8.149], [9.94, 1.132, 14.182], [6.371, 1.012, 7.692], [2.715, 2.197, 9.294], [0.568, 9.525, 5.909], [6.587, 3.254, 14.259], [5.11, 4.58, 9.525], [1.518, 7.194, 12.954], [9.56, 9.828, 8.324], [6.433, 10.49, 10.566], [1.297, 8.131, 5.412], [8.278, 5.958, 10.378], [2.779, 1.254, 10.689], [8.597, 4.931, 5.712], [8.725, 9.196, 12.231], [7.512, 2.198, 9.684], [1.192, 1.518, 11.072], [0.085, 3.268, 6.324], [5.561, 5.377, 10.919], [4.484, 4.465, 13.18], [8.351, 9.051, 7.568], [9.152, 0.88, 8.153], [5.559, 10.349, 6.945], [4.092, 2.133, 13.889], [3.116, 7.556, 12.54], [2.138, 6.81, 7.588], [9.639, 9.163, 9.791], [6.478, 7.826, 10.294], [5.863, 2.391, 11.834], [0.529, 8.006, 11.893], [9.245, 4.48, 8.296], [2.243, 1.184, 7.978], [7.773, 6.522, 7.663], [6.825, 6.413, 11.12], [4.001, 8.889, 12.157], [9.147, 3.828, 6.788], [1.614, 5.299, 5.529], [3.426, 2.386, 16.858], [8.038, 7.598, 5.326], [1.598, 0.23, 5.576], [6.657, 4.666, 8.923], [1.607, 3.85, 6.334], [4.051, 5.562, 8.846], [10.165, 6.702, 6.692], [6.602, 9.758, 5.805], [6.982, 1.503, 11.062], [1.216, 6.734, 6.253], [0.427, 2.474, 12.183], [5.499, 8.522, 12.787], [5.624, 9.181, 9.817], [2.69, 1.112, 6.409], [5.259, 3.066, 13.254], [1.348, 5.601, 12.933], [10.086, 9.225, 11.36], [4.188, 9.066, 10.561], [9.486, 2.161, 13.026], [8.066, 5.465, 8.844], [4.154, 3.121, 9.401], [8.293, 1.44, 12.081], [8.619, 6.443, 6.29], [5.19, 9.317, 8.177], [2.451, 5.576, 8.6], [8.099, 9.102, 5.956], [5.439, 3.977, 21.856], [3.97, 7.478, 23.244], [2.674, 2.231, 23.619], [3.575, 6.319, 15.635], [5.116, 9.227, 23.669], [1.661, 5.845, 20.033], [1.332, 4.03, 17.905], [7.969, 3.979, 21.666], [2.256, 10.045, 15.5], [6.556, 5.727, 22.147], [1.305, 2.23, 22.144], [1.448, 2.244, 20.087], [9.592, 7.286, 18.262], [7.162, 6.286, 12.718], [1.306, 9.229, 22.141], [2.477, 4.02, 19.499], [10.367, 2.227, 23.67], [2.525, 0.525, 19.468], [1.291, 7.73, 14.469], [2.675, 9.232, 23.616], [2.673, 5.733, 23.617], [3.969, 0.477, 23.246], [7.427, 3.936, 19.422], [4.587, 9.031, 15.92], [5.03, 5.438, 17.09], [4.689, 7.338, 18.114], [6.295, 5.736, 15.507], [4.582, 1.309, 16.459], [0.496, 0.643, 15.905], [2.719, 7.479, 21.659], [4.004, 9.784, 18.931], [5.114, 5.727, 23.669], [6.897, 0.239, 17.761], [7.924, 5.73, 23.623], [3.912, 5.284, 18.976], [4.111, 0.295, 14.708], [0.189, 3.98, 21.857], [6.65, 9.146, 19.953], [0.19, 7.48, 21.856], [10.368, 9.229, 23.669], [9.22, 7.479, 23.249], [7.743, 8.506, 14.935], [6.571, 2.14, 20.072], [8.764, 7.614, 16.297], [1.102, 0.332, 18.021], [0.27, 8.952, 18.438], [3.968, 3.976, 23.247], [7.97, 0.479, 21.664], [9.185, 9.463, 19.557], [7.926, 2.231, 23.624], [7.971, 7.478, 21.665], [7.778, 0.521, 19.542], [7.186, 7.855, 17.619], [6.557, 2.229, 22.149], [1.956, 7.787, 17.764], [6.181, 0.39, 14.297], [9.622, 1.946, 16.657], [2.719, 0.479, 21.66], [5.441, 0.479, 21.857], [9.222, 0.478, 23.248], [0.191, 0.479, 21.853], [1.304, 5.73, 22.143], [3.062, 7.237, 19.402], [5.116, 2.228, 23.674], [6.557, 9.228, 22.146], [5.509, 9.206, 17.744], [5.443, 7.478, 21.856], [9.219, 3.978, 23.25], [7.925, 9.231, 23.622], [7.974, 7.605, 19.496], [2.717, 3.979, 21.662], [10.366, 5.729, 23.671], [7.748, 4.959, 14.28], [9.092, 5.924, 15.334], [3.359, 2.237, 18.493], [2.673, 8.083, 15.88], [2.053, 2.09, 15.982], [6.301, 3.978, 17.771], [7.187, 9.48, 13.394], [3.872, 3.883, 16.433], [8.996, 4.544, 18.468], [6.804, 1.949, 16.246], [0.229, 4.747, 11.184], [4.974, 6.504, 13.809], [0.458, 0.112, 11.336], [2.587, 4.242, 14.472], [10.206, 3.038, 18.17], [9.088, 3.719, 13.313], [6.952, 5.848, 19.992], [1.617, 9.137, 20.01], [9.0, 2.094, 19.404], [10.118, 9.264, 16.485]]}, "structure_after_r2SCAN": {"cell_angstrom": [10.5, 10.5, 29.0], "elements": "O O O O O O O O O Si O O Si Si O Si Si Si O O O O O O O Si O O O O O Si O O O O O O O O O O Si Si Si O Si O O O Si O O O Si Si O O Si Si Si O Si O Si Si O O Si O Si Si O Hf O O O O O O O Hf Hf O O O Hf Hf O Hf O O O Hf Hf O Hf O O O Hf O O O O O O Hf O O O O Hf O O Hf O Hf Hf O O O O Hf O Hf O O O O O Hf O Hf Hf O Hf Hf O Hf O Hf O O Sn O O Sn O O Sn O O Ca Ca Ca O Ca Sn O O O O O", "tags": "10010001001010111010110111011000110111100011001000000010111011111011000022212112122111212112221111111212121121222111112212211211122222122122212211111111111111111111", "positions_angstrom": [[1.084, 2.645, 9.743], [7.977, 2.748, 6.954], [0.426, 9.484, 7.536], [3.215, 10.1, 12.81], [2.584, 2.646, 5.826], [4.185, 0.449, 6.287], [9.515, 9.741, 5.349], [1.619, 5.671, 9.922], [2.039, 4.202, 7.852], [7.746, 1.691, 8.149], [9.774, 1.132, 14.036], [6.371, 1.012, 7.692], [2.678, 2.221, 9.28], [0.568, 9.525, 5.909], [6.409, 3.292, 14.106], [5.1, 4.569, 9.512], [1.39, 7.177, 12.837], [9.56, 9.828, 8.324], [6.328, 10.5, 10.555], [1.297, 8.131, 5.412], [8.26, 5.98, 10.366], [2.711, 1.315, 10.695], [8.597, 4.931, 5.712], [8.639, 9.262, 12.198], [7.464, 2.212, 9.657], [1.106, 1.542, 11.02], [0.085, 3.268, 6.324], [5.544, 5.37, 10.893], [4.306, 4.508, 13.039], [8.351, 9.051, 7.568], [9.152, 0.88, 8.153], [5.559, 10.349, 6.945], [3.915, 2.165, 13.715], [2.983, 7.529, 12.413], [2.138, 6.81, 7.588], [9.566, 9.154, 9.77], [6.43, 7.835, 10.258], [5.714, 2.448, 11.698], [0.412, 8.003, 11.795], [9.245, 4.48, 8.296], [2.243, 1.184, 7.978], [7.773, 6.522, 7.663], [6.784, 6.431, 11.076], [3.842, 8.876, 12.041], [9.147, 3.828, 6.788], [1.614, 5.299, 5.529], [3.228, 2.407, 16.682], [8.038, 7.598, 5.326], [1.598, 0.23, 5.576], [6.657, 4.666, 8.923], [1.607, 3.85, 6.334], [4.051, 5.562, 8.846], [10.165, 6.702, 6.692], [6.602, 9.758, 5.805], [6.852, 1.534, 11.004], [1.216, 6.734, 6.253], [0.28, 2.496, 12.084], [5.344, 8.541, 12.657], [5.557, 9.174, 9.8], [2.69, 1.112, 6.409], [5.081, 3.114, 13.112], [1.201, 5.591, 12.822], [9.994, 9.252, 11.331], [4.081, 9.053, 10.451], [9.336, 2.194, 12.923], [8.066, 5.465, 8.844], [4.128, 3.121, 9.365], [8.138, 1.458, 12.024], [8.619, 6.443, 6.29], [5.19, 9.317, 8.177], [2.451, 5.576, 8.6], [8.099, 9.102, 5.956], [5.043, 4.019, 21.584], [3.574, 7.52, 22.972], [2.278, 2.273, 23.347], [3.402, 6.335, 15.479], [4.72, 9.269, 23.397], [1.322, 5.885, 19.759], [1.09, 4.068, 17.608], [7.573, 4.021, 21.394], [2.058, 10.058, 15.359], [6.16, 5.769, 21.875], [0.909, 2.272, 21.872], [1.013, 2.322, 19.766], [9.292, 7.302, 18.074], [7.079, 6.334, 12.665], [0.91, 9.271, 21.87], [2.178, 4.089, 19.227], [9.971, 2.269, 23.398], [2.215, 0.562, 19.236], [1.139, 7.727, 14.334], [2.279, 9.274, 23.344], [2.277, 5.776, 23.346], [3.573, 0.519, 22.974], [7.176, 3.949, 19.191], [4.39, 9.038, 15.693], [4.812, 5.486, 16.928], [4.379, 7.401, 17.925], [6.136, 5.772, 15.373], [4.386, 1.328, 16.305], [0.294, 0.654, 15.745], [2.323, 7.521, 21.387], [3.679, 9.866, 18.667], [4.718, 5.769, 23.397], [6.661, 0.233, 17.488], [7.528, 5.772, 23.351], [3.632, 5.336, 18.773], [3.891, 0.336, 14.548], [-0.207, 4.022, 21.585], [6.286, 9.181, 19.677], [-0.206, 7.522, 21.584], [9.972, 9.271, 23.397], [8.824, 7.521, 22.977], [7.487, 8.484, 14.738], [6.218, 2.169, 19.802], [8.501, 7.613, 16.108], [0.801, 0.355, 17.813], [-0.055, 8.974, 18.216], [3.572, 4.019, 22.975], [7.574, 0.521, 21.393], [8.851, 9.494, 19.32], [7.53, 2.273, 23.352], [7.575, 7.52, 21.393], [7.446, 0.55, 19.294], [6.88, 7.854, 17.39], [6.161, 2.271, 21.877], [1.656, 7.807, 17.542], [5.975, 0.431, 14.127], [9.446, 1.994, 16.474], [2.323, 0.522, 21.388], [5.045, 0.521, 21.585], [8.826, 0.52, 22.976], [-0.205, 0.521, 21.581], [0.909, 5.773, 21.871], [2.736, 7.275, 19.183], [4.72, 2.27, 23.402], [6.161, 9.271, 21.874], [5.24, 9.249, 17.557], [5.047, 7.52, 21.584], [8.823, 4.02, 22.979], [7.529, 9.274, 23.35], [7.648, 7.623, 19.252], [2.321, 4.021, 21.39], [9.971, 5.771, 23.4], [7.586, 4.974, 14.166], [8.938, 5.93, 15.19], [3.084, 2.265, 18.312], [2.497, 8.102, 15.724], [1.89, 2.091, 15.769], [6.09, 3.992, 17.526], [7.007, 9.539, 13.239], [3.685, 3.902, 16.277], [8.809, 4.561, 18.345], [6.614, 1.987, 16.061], [0.136, 4.736, 11.079], [4.842, 6.541, 13.691], [0.39, 0.128, 11.27], [2.402, 4.268, 14.352], [10.004, 3.03, 18.043], [8.933, 3.742, 13.203], [6.613, 5.871, 19.714], [1.293, 9.17, 19.764], [8.641, 2.12, 19.154], [9.841, 9.277, 16.263]]}, "run_times": ["melt and quench of 2 cells with the learned potential PET-MAD, 64 runs (164 atoms): 2,916 to 5,098 s each on 4 vCPUs (AMD EPYC, Intel Xeon).", "r²SCAN relaxation, 128 runs (164 atoms): 119 to 1,020 s each on 16 vCPUs (AMD EPYC, Intel Xeon).", "HSE06 single point, 2 runs (164 atoms): 821 to 843 s each on 16 vCPUs (Intel Xeon)."]}